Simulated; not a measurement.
{"formula": "FrLaTe4", "space_group": "P4/nbm", "property": "relaxed structure and formation energy", "method": {"name": "r²SCAN+rVV10", "program": "dft", "known_error": "On compounds with a large volume per atom in our tests, it missed measured formation enthalpies by 0.06 eV per atom and volumes by 1.7% on average."}, "notes": ["A learned potential took the relaxation's first steps, and DFT finished it. No distortion of lower symmetry was looked for, except any that an order of spins or orbitals brings, so the crystal may be unstable against one.", "The values with spin–orbit coupling rest on a further run, with no atom moved. All the others leave it out.", "The hull is built from a list of measured and predicted phases of these elements, in the same method. Most of those were relaxed by a learned potential and then loosely by DFT, which in a few left the potential's cell as it was.", "Our list of phases has no other structure of this formula, so none was compared.", "Nearly all the compounds of Fr from which the hull is built are copies of like elements' compounds, so a missing competing phase is likelier than usual.", "Francium has no stable isotope, so this crystal is radioactive.", "Without spin–orbit coupling, a narrow gap in r²SCAN+rVV10 of a compound of Sb, Te, Hg or Tl can be too wide as well as too narrow."], "values": {"formation_energy_eV_per_atom": -1.192, "energy_above_hull_meV_per_atom": 0, "band_gap_eV": 0.72, "gap_is_direct": false, "least_direct_gap_eV": 1.34, "density_g_per_cm3": 6.04, "volume_Å3_per_atom": 39.96, "magnetic_order": "none", "formation_energy_with_spin_orbit_eV_per_atom": -1.188, "band_gap_with_spin_orbit_eV": 0.67, "least_direct_gap_with_spin_orbit_eV": 1.29, "dimensions_of_bonding": 3, "is_polar": false, "nearest_neighbours_Å": {"Te–Te": 2.79, "La–Te": 3.33, "Fr–Te": 3.99}, "neighbours": {"Fr": "8 Te at 3.99 Å", "La": "8 Te at 3.33 Å [LaTe₈ square antiprism]", "Te": "1 Te at 2.79 Å, 2 La at 3.33 Å and 2 Fr at 3.99 Å"}, "lowest_mixture_of_other_formulas": [{"formula": "LaTe2", "space_group": "P4bm", "share_of_atoms": 0.5, "formation_energy_eV_per_atom": -1.642, "structure_is_from": "the Materials Project"}, {"formula": "Fr2Te5", "space_group": "Cmcm", "share_of_atoms": 0.292, "formation_energy_eV_per_atom": -0.648, "structure_is_by_analogy": true}, {"formula": "Fr2Te3", "space_group": "Cmc2_1", "share_of_atoms": 0.208, "formation_energy_eV_per_atom": -0.869, "structure_is_by_analogy": true}], "energy_above_that_mixture_meV_per_atom": -1}, "structure": {"origin_choice": 2, "cell": {"a": 7.024, "c": 9.718}, "sites": [["Fr", "2a", 0.25, 0.25, 0], ["La", "2b", 0.25, 0.25, 0.5], ["Te", "8m", 0.1094, 0.8906, 0.3011]], "relaxed_in": "r²SCAN+rVV10", "before_relaxation": {"source": "a guess, made by putting other elements into another crystal's structure, with its cell estimated from like compounds, by learned potentials and a fit to DFT's volumes", "space_group": "P4/nbm", "origin_choice": 2, "cell": {"a": 7.145, "c": 9.666}, "sites": [["Fr", "2a", 0.25, 0.25, 0], ["La", "2b", 0.25, 0.25, 0.5], ["Te", "8m", 0.1105, 0.8895, 0.2982]]}}, "notes_on_the_results": {"notes": ["Through its 8 Te, La shares edges with 4 La. That count leaves out Fr.", "The formation energy is relative to bcc Fr (a calculated form, as the solid has never been made), double hcp La and trigonal Te.", "The relaxed crystal is itself among the listed phases, one built by analogy with a form of CsGdTe₄.", "No moments survive from a start with parallel spins.", "The band gap is indirect, from Γ to a point near k = (0.29, 0.29, 0). The least direct gap lies at Γ. Here k is in the reciprocal axes of the conventional cell."]}, "run_times": {"relaxation_and_ground_state": ["The learned potential PET-MAD, first guess at the structure, which DFT may not use (12 atoms): 8 s on 4 vCPUs (AMD EPYC).", "r²SCAN+rVV10 single point, 3 runs (12 atoms): from 38 s (36 k-points) to 72 s (36 k-points, spin-polarised) on 4 vCPUs (Intel Xeon), summing to 2.9 min.", "r²SCAN+rVV10 relaxation, 2 runs (12 atoms): 22 s (96 k-points, 2 steps) and 46 s (36 k-points, 7 steps) on 16 vCPUs (Intel Xeon).", "r²SCAN+rVV10 single point with band energies (12 atoms, 64 k-points, bands at 39 k-points): 20 s on 16 vCPUs (Intel Xeon).", "r²SCAN+rVV10 single point with band energies (12 atoms, 64 k-points, bands at 10 k-points): 41 s on 4 vCPUs (Intel Xeon).", "r²SCAN+rVV10+SOC single point with band energies (12 atoms, 36 k-points, bands at 11 k-points): 97 s on 16 vCPUs (Intel Xeon).", "Together these used 64 vCPU-minutes."]}}